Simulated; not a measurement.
{"formula": "RbTlHg2Cl6", "space_group": "C2/c", "property": "electric field gradients and quadrupole couplings", "method": {"name": "r²SCAN+rVV10", "program": "dft", "known_error": "These runs use's own PAW data, which differ from the ground state's."}, "notes": ["The gradients are for atoms at rest. Vzz is the tensor's principal value of largest size. A coupling is the size of eQVzz/h, for the isotope's tabulated quadrupole moment Q (Stone, IAEA, INDC(NDS)-0833, 2021). A site's number counts its element's sites in the structure's order.", "Spin–orbit coupling is left out, which can move the gradients at and beside Tl and Hg. In our tests it moved some heavy elements' by next to nothing, and Bi's in Bi₂Se₃ by over half.", "We haven't compared a gradient at Tl and Hg with measurement, so the known error doesn't cover it.", "The remaining notes are on the crystal's structure and ground state.", "Without spin–orbit coupling, the gap in r²SCAN+rVV10 of a halide of Tl or Pb is typically about 10% too narrow."], "caution": "Some of these results are doubtful; see the notes after them.", "structure": {"cell": {"a": 14.587, "b": 11.309, "c": 7.3, "beta": 102.74}, "sites": [["Rb", "4e", 0, 0.181, 0.25], ["Tl", "4e", 0, 0.5327, 0.25], ["Hg", "8f", 0.2461, 0.3938, 0.2063], ["Cl", "8f", 0.1189, 0.028, 0.6005], ["Cl", "8f", 0.1305, 0.286, -0.0055], ["Cl", "8f", 0.1561, 0.3843, 0.5241]], "relaxed_in": "r²SCAN+rVV10", "starting_structure": "a calculated one from the Alexandria database"}, "values": {"sites": {"Rb": {"Vzz_1e21_V_per_m2": -2.19, "asymmetry": 0.33, "isotope": "87Rb", "quadrupole_coupling_size_MHz": 7.06, "highest_NQR_line_MHz": 3.6}, "Tl": {"Vzz_1e21_V_per_m2": -9.23, "asymmetry": 0.18}, "Hg": {"Vzz_1e21_V_per_m2": -48.0, "asymmetry": 0.12, "Vzz_axis": "towards a neighbouring Cl", "isotope": "201Hg", "quadrupole_coupling_size_MHz": 449, "highest_NQR_line_MHz": 225}, "Cl1": {"Vzz_1e21_V_per_m2": 22.3, "asymmetry": 0.04, "isotope": "35Cl", "quadrupole_coupling_size_MHz": 44.1, "highest_NQR_line_MHz": 22.1}, "Cl2": {"Vzz_1e21_V_per_m2": 19.7, "asymmetry": 0.16, "isotope": "35Cl", "quadrupole_coupling_size_MHz": 38.8, "highest_NQR_line_MHz": 19.5}, "Cl3": {"Vzz_1e21_V_per_m2": 3.52, "asymmetry": 0.94, "isotope": "35Cl", "quadrupole_coupling_size_MHz": 6.96, "highest_NQR_line_MHz": 3.96}}}, "ground_state": {"method": "r²SCAN+rVV10", "program": "dft", "energy_above_hull_meV_per_atom": 57, "magnetic_order": "none"}, "notes_on_the_results": {"notes": ["Among the atoms of Hg, Vzz lies along 2 different directions.", "Where the asymmetry is near 1, Vzz's sign and axis say little.", "The remaining notes are on the crystal's structure and ground state.", "The crystal's relaxation moved far from the starting structure."]}, "run_times": {"this_property": ["r²SCAN+rVV10 single point with electric field gradients (20 atoms, 64 k-points): 58 s on 4 vCPUs (Intel Xeon)."]}}